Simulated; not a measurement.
{"formula": "InGaWO6", "space_group": "P-31c", "property": "spin–orbit splittings at the band edges", "method": {"name": "r²SCAN with spin–orbit coupling", "program": "dft", "known_error": "In our tests on 11 semiconductors with no atom heavier than tellurium, r²SCAN's split-off energies were typically 5% under the measured ones (in Carrier and Wei, arXiv:cond-mat/0403409), while its gaps are usually too narrow, and its spin splittings have had only one test against measurement (Sakano et al., arXiv:1205.3005)."}, "notes": ["The bands, and so the gap, were made self-consistent with spin–orbit coupling, with no atom moved.", "The crystal has an inversion, which with time reversal keeps every level twofold, so no band's spins are split.", "Coordinates of k are in the reciprocal axes of the conventional cell.", "The remaining notes are on the crystal's structure and ground state.", "In a wide-gap oxide of Ti, V, Nb, Ta, Mo or W, the gap in r²SCAN is typically 0 to 15% below the measured edge of absorption, by our tests."], "structure": {"cell": {"a": 5.064, "c": 9.211}, "sites": [["In", "2b", 0, 0, 0], ["Ga", "2c", "1/3", "2/3", 0.25], ["W", "2d", "2/3", "1/3", 0.25], ["O", "12i", 0.0084, 0.3593, 0.6356]], "relaxed_in": "r²SCAN", "starting_structure": "a calculated one from the Alexandria database"}, "values": {"r²SCAN_gap_without_the_coupling_eV": 3.09, "r²SCAN_gap_with_the_coupling_eV": 3.07, "valence_top_at": "near k = (0.23, 0, 0)", "conduction_bottom_at": "near k = (0.33, 0.33, 0.33)", "valence_spin_splitting_meV": 0, "valence_spin_splitting_coefficient_α_eV_Å": 0, "conduction_spin_splitting_meV": 0, "conduction_spin_splitting_coefficient_α_eV_Å": 0}, "ground_state": {"method": "r²SCAN", "program": "dft", "energy_above_hull_meV_per_atom": 42, "magnetic_order": "none"}, "notes_on_the_results": {"notes": ["Without the coupling, neither edge is a threefold level that lies clear of the other bands, so no split-off energy is given."]}, "run_times": {"this_property": ["r²SCAN+SOC single point with band energies (18 atoms, 48 k-points, with a search for the band edges over many further k-points): 12 s on 16 vCPUs (AMD EPYC)."]}}